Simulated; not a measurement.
{"series": "exchange with a surface group, as the face changes (reaction: NH₃(g) + CH₃* → NH₂* + CH₄(g); crystal: GaN; cover of the other sites: none; other atom's group: H; at a surface Ga atom)", "what_changes": "the face", "about": "These values are gathered from the members' own records, and the series may have further members that aren't given here. A pair of members is compared in the methods that have both. The methods disagree on it if two put it in opposite orders, each by more than any stated margin, and it's otherwise too close to tell if one is within that margin. Signs are counted likewise. A percentage is null where the mean size is within the margin. Agreement between methods doesn't show that they're right.", "quantities": [{"quantity": "the adsorption energy, in eV", "methods_and_checks": ["Plane-wave PAW DFT on slabs in the DFT code, with no zero-point terms. A learned potential proposed the structures, r²SCAN+rVV10 converged them, and any other method is a single point on those. This sort of step hasn't been checked against measurements. Where 17 of our saddles' energies from the gas were set against experiments, mostly for small molecules on silicon and metals, r²SCAN+rVV10 was off by 0.38 eV on average (70% of their mean size), and too low in 16. On the same structures the error was 0.30 eV (55%) in rev-vdW-DF2, 0.28 eV (51%) in RPBE. RPBE has no dispersion term, so can put a state that dispersion binds, as it does a large adsorbed molecule, far too high. The methods' agreement is therefore also counted without it."], "members": [{"member": "(10-10)", "note": "Its own record lists a doubt. Its path starts with one bond already parted, for which no saddle was located.", "r²SCAN+rVV10": -1.69, "HSE06-D3(BJ)": -1.67, "rev-vdW-DF2": -1.52, "RPBE": -0.99, "ωB97M-V": -1.66}, {"member": "(11-20)", "note": "Its own record lists a doubt. Its largest rise ends at a product far above its lowest. In its lowest product the fragment is on a neighbouring Ga atom, and the group's own site is bare, so the reaction energy includes any difference between those sites.", "r²SCAN+rVV10": -1.82, "HSE06-D3(BJ)": -1.78, "rev-vdW-DF2": -1.62, "RPBE": -1.03, "ωB97M-V": -1.79}], "agreement": {"margin": 0.03, "all methods but RPBE": {"on_each_member's_sign": {"agree": 2, "disagree": 0}, "on_each_pair's_order": {"agree": 1, "disagree": 0}}, "all methods": {"on_each_member's_sign": {"agree": 2, "disagree": 0}, "on_each_pair's_order": {"agree": 1, "disagree": 0}}, "HSE06-D3(BJ) against r²SCAN+rVV10": {"on_each_member's_sign": {"agree": 2, "disagree": 0}, "on_each_pair's_order": {"agree": 1, "disagree": 0}, "mean_difference": 0.03, "mean_absolute_difference_as_percent_of_the_mean_size": 1.7, "mean_absolute_difference_in_changes_between_members_as_percent_of_their_mean_size": 15.4}, "rev-vdW-DF2 against r²SCAN+rVV10": {"on_each_member's_sign": {"agree": 2, "disagree": 0}, "on_each_pair's_order": {"agree": 1, "disagree": 0}, "mean_difference": 0.185, "mean_absolute_difference_as_percent_of_the_mean_size": 10.5, "mean_absolute_difference_in_changes_between_members_as_percent_of_their_mean_size": 23.1}, "ωB97M-V against r²SCAN+rVV10": {"on_each_member's_sign": {"agree": 2, "disagree": 0}, "on_each_pair's_order": {"agree": 1, "disagree": 0}, "mean_difference": 0.03, "mean_absolute_difference_as_percent_of_the_mean_size": 1.7, "mean_absolute_difference_in_changes_between_members_as_percent_of_their_mean_size": 0.0}, "RPBE against r²SCAN+rVV10": {"on_each_member's_sign": {"agree": 2, "disagree": 0}, "on_each_pair's_order": {"agree": 1, "disagree": 0}, "mean_difference": 0.745, "mean_absolute_difference_as_percent_of_the_mean_size": 42.5, "mean_absolute_difference_in_changes_between_members_as_percent_of_their_mean_size": 69.2}}}, {"quantity": "the reaction energy, in eV", "methods_and_checks": ["Plane-wave PAW DFT on slabs in the DFT code, with no zero-point terms. A learned potential proposed the structures, r²SCAN+rVV10 converged them, and any other method is a single point on those. This sort of step hasn't been checked against measurements. Where 17 of our saddles' energies from the gas were set against experiments, mostly for small molecules on silicon and metals, r²SCAN+rVV10 was off by 0.38 eV on average (70% of their mean size), and too low in 16. On the same structures the error was 0.30 eV (55%) in rev-vdW-DF2, 0.28 eV (51%) in RPBE. RPBE has no dispersion term, so can put a state that dispersion binds, as it does a large adsorbed molecule, far too high. The methods' agreement is therefore also counted without it."], "members": [{"member": "(10-10)", "note": "Its own record lists a doubt.", "r²SCAN+rVV10": -0.53, "HSE06-D3(BJ)": -0.42, "rev-vdW-DF2": -0.53, "RPBE": -0.47, "ωB97M-V": -0.46}, {"member": "(11-20)", "note": "Its own record lists a doubt. Its largest rise ends at a product far above its lowest. In its lowest product the fragment is on a neighbouring Ga atom, and the group's own site is bare, so the reaction energy includes any difference between those sites.", "r²SCAN+rVV10": -0.62, "HSE06-D3(BJ)": -0.57, "rev-vdW-DF2": -0.57, "RPBE": -0.54, "ωB97M-V": -0.58}], "agreement": {"margin": 0.03, "all methods but RPBE": {"on_each_member's_sign": {"agree": 2, "disagree": 0}, "on_each_pair's_order": {"agree": 1, "disagree": 0}}, "all methods": {"on_each_member's_sign": {"agree": 2, "disagree": 0}, "on_each_pair's_order": {"agree": 1, "disagree": 0}}, "HSE06-D3(BJ) against r²SCAN+rVV10": {"on_each_member's_sign": {"agree": 2, "disagree": 0}, "on_each_pair's_order": {"agree": 1, "disagree": 0}, "mean_difference": 0.08, "mean_absolute_difference_as_percent_of_the_mean_size": 13.9, "mean_absolute_difference_in_changes_between_members_as_percent_of_their_mean_size": 66.7}, "rev-vdW-DF2 against r²SCAN+rVV10": {"on_each_member's_sign": {"agree": 2, "disagree": 0}, "on_each_pair's_order": {"agree": 1, "disagree": 0}, "mean_difference": 0.025, "mean_absolute_difference_as_percent_of_the_mean_size": 4.3, "mean_absolute_difference_in_changes_between_members_as_percent_of_their_mean_size": 55.6}, "ωB97M-V against r²SCAN+rVV10": {"on_each_member's_sign": {"agree": 2, "disagree": 0}, "on_each_pair's_order": {"agree": 1, "disagree": 0}, "mean_difference": 0.055, "mean_absolute_difference_as_percent_of_the_mean_size": 9.6, "mean_absolute_difference_in_changes_between_members_as_percent_of_their_mean_size": 33.3}, "RPBE against r²SCAN+rVV10": {"on_each_member's_sign": {"agree": 2, "disagree": 0}, "on_each_pair's_order": {"agree": 1, "disagree": 0}, "mean_difference": 0.07, "mean_absolute_difference_as_percent_of_the_mean_size": 12.2, "mean_absolute_difference_in_changes_between_members_as_percent_of_their_mean_size": 22.2}}}]}